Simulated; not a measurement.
{"formula": "Hf2ON2", "space_group": "P1", "property": "point defect", "of": {"defect": "C on N's site", "site": ["N", "1a", 0.9758, 0.2032, 0.9232]}, "method": {"name": "r²SCAN supercell at one k-point, searched from several starting structures in PBEsol, relaxed in VASP, given its energies by single points in our DFT code, corrected for its size, and set against HSE06's band edges", "program": "VASP 6.6.1 for the supercells' structures, with our DFT code for their energies, our DFT code for the band edges and the permittivity, and pydefect 0.10.1 for the correction", "known_error": "Twenty-four acceptors' levels were 0.26 eV from measured ones on average, and mostly too deep; formation energies were 0.5 eV off for Schottky and Frenkel pairs, nearly all in halides, and a like calculation of neutral oxygen vacancies was 0.8 eV off. All those tests but the oxygen vacancies' had VASP's energies for the supercells, and not our DFT code's. The cells weren't relaxed again in our DFT code, which would usually change the energies only slightly. A capture's relaxation and emission peak are more sensitive to that."}, "notes": ["Charges from +1 to −1 were calculated, in a supercell of 80 atoms whose images lie 10.0 Å apart. There, at one mean-value k-point, away from Γ, VASP relaxed eleven defect structures with PBEsol, and then, with r²SCAN, the best at each charge that the defect held. A relaxation stops, often at its first step in the second functional, once it is predicted to gain under 4 meV more in the first or 8 meV in the second, and that gain is counted. One that runs out of steps may have up to 50 meV left. The size correction (after Kumagai and Oba) uses a static permittivity of 23 to 25 by axis. Of three sites it is on the one that is lowest at a charge of −1, by 0.02 and 0.02 eV in PBEsol. Its other charges were started only there, and on another site its levels may differ. Of the 16 sites that N has, only three were calculated.", "N₂ and O₂ are taken as no richer than at 1000 K and 1 bar, and all else is at 0 K.", "Each charge's spin was chosen at a k-point that splits degenerate levels, and in PBEsol unless another came close there, so a higher one may be the true one. Only the nearest neighbours are listed, so longer bonds may be left out. HSE06 often makes so wide a gap too narrow, by a few tenths of an eV or, in the widest, by over 2 eV, so levels may lie further from one edge or both than is given, and one just inside the true gap may be missed. The edges' error also passes into the formation energies of charged states, and of those with a shallow or localised carrier.", "The remaining notes are on the crystal's structure and ground state.", "The gap in r²SCAN is typically 20 to 30% too narrow, by our tests."], "caution": "Some of these results are doubtful; see the notes after them.", "structure": {"cell": {"a": 8.689, "b": 8.705, "c": 8.704, "alpha": 109.6, "beta": 109.45, "gamma": 109.24}, "sites": [["Hf", "1a", 0, 0, 0], ["Hf", "1a", 0.0036, 0.509, 0.5024], ["Hf", "1a", 0.0485, 0.2622, 0.7332], ["Hf", "1a", 0.2193, 0.4714, 0.1884], ["Hf", "1a", 0.2426, 0.21, 0.4716], ["Hf", "1a", 0.2614, 0.7278, 0.9696], ["Hf", "1a", 0.2842, 0.9717, 0.7633], ["Hf", "1a", 0.4716, 0.1842, 0.2251], ["Hf", "1a", 0.4976, 0.427, 0.9391], ["Hf", "1a", 0.5028, 0.9376, 0.4332], ["Hf", "1a", 0.5329, 0.755, 0.7152], ["Hf", "1a", 0.7135, 0.4679, 0.6879], ["Hf", "1a", 0.7543, 0.712, 0.4826], ["Hf", "1a", 0.7638, 0.2411, 0.983], ["Hf", "1a", 0.7929, 0.9817, 0.2628], ["Hf", "1a", 0.966, 0.6921, 0.2267], ["O", "1a", 0.2181, 0.737, 0.2147], ["O", "1a", 0.2675, 0.2728, 0.2509], ["O", "1a", 0.4764, 0.4942, 0.7071], ["O", "1a", 0.5198, 0.995, 0.7045], ["O", "1a", 0.7063, 0.6915, 0.2039], ["O", "1a", 0.7351, 0.9845, 0.0087], ["O", "1a", 0.7841, 0.9939, 0.5165], ["O", "1a", 0.9798, 0.4867, 0.7519], ["N", "1a", 0.0088, 0.2545, 0.4631], ["N", "1a", 0.023, 0.7732, 0.5079], ["N", "1a", 0.0232, 0.9498, 0.2317], ["N", "1a", 0.2067, 0.9504, 0.9643], ["N", "1a", 0.2442, 0.1803, 0.7019], ["N", "1a", 0.2885, 0.71, 0.7361], ["N", "1a", 0.2988, 0.4987, 0.9874], ["N", "1a", 0.4777, 0.6789, 0.4401], ["N", "1a", 0.4879, 0.1847, 0.4888], ["N", "1a", 0.5248, 0.9567, 0.2013], ["N", "1a", 0.5279, 0.2348, 0.0209], ["N", "1a", 0.7202, 0.4496, 0.4306], ["N", "1a", 0.7634, 0.4649, 0.9413], ["N", "1a", 0.7921, 0.7531, 0.7483], ["N", "1a", 0.9758, 0.2032, 0.9232], ["N", "1a", 0.9959, 0.4529, 0.2464]], "relaxed_in": "r²SCAN", "starting_structure": "a calculated one from the Materials Project"}, "values": {"host_band_gap_eV": 3.17, "stable_charges": [1, 0, -1], "transition_levels": [{"charges": "+1/0", "above_valence_band_eV": 0.82, "below_conduction_band_eV": 2.34}, {"charges": "0/-1", "above_valence_band_eV": 1.22, "below_conduction_band_eV": 1.94}], "formation_energy_with_fermi_level_at_valence_band_top_eV": {"+1": null, "0": 2.85, "-1": 4.08}, "formation_energy_with_fermi_level_in_mid_gap_eV": 2.49, "growth_for_these_energies": {"favours_the_defect": "most", "chemical_potentials_from_elements_at_0_K_eV": {"C": 0.0, "N": -1.48}, "in_equilibrium_with": ["elemental C", "solid Hf₃O₃N₂ from our own calculations", "solid Hf₂CN from our own calculations"]}, "unpaired_electrons": {"+1": null, "0": 1, "-1": 0}, "capture_of_a_carrier": {"charge_before": 0, "captures": "electron", "zero_phonon_line_eV": 1.94, "relaxation_energy_eV": 0.7, "mean_phonon_energy_meV": 54, "huang_rhys_factor": 13.1, "classical_barrier_to_nonradiative_capture_eV": 0.55, "emission_peak_if_radiative_eV": 1.24, "emission_width_at_300_K_eV": 0.52}}, "ground_state": {"method": "r²SCAN", "program": "our DFT code", "energy_above_hull_meV_per_atom": 0, "magnetic_order": "none"}, "notes_on_the_results": {"notes": ["Aligned by the mean electrostatic potential, HSE06's valence-band top lies 0.46 eV below r²SCAN's, and its conduction-band bottom 0.25 eV above r²SCAN's, whose gap is 2.45 eV with the supercell's settings. These values leave out spin–orbit coupling, which hardly changes the ground state's gap. Unless it is said below, a deep level stays put while those edges move, so its depth changes by that edge's shift.", "The formation energies and levels are from single points in our DFT code with r²SCAN, at the same k-point, on the structures that VASP relaxed: the perfect cell's and the defect's at charges of +1, 0 and −1, and also as the trapped hole distorts it. The elements' energies are our DFT code's too, as the chemical potentials are. The structures, the spins, the orbitals that decide which states count and the relaxation that follows a capture are VASP's. So are r²SCAN's own gap and band edges above.", "At a charge of −1, it has 4 Hf at 2.11 to 2.25 Å, where N had 4 Hf at 2.11 to 2.27 Å. At a charge of 0, with one unpaired electron and 48% of the atoms' spin on one C, it has 4 Hf at 2.16 to 2.36 Å, where N had 4 Hf at 2.11 to 2.27 Å. At a charge of +1, with two unpaired electrons and 47% of the atoms' spin on one C, it has 4 Hf at 2.22 to 2.39 Å, where N had 4 Hf at 2.11 to 2.27 Å.", "At a charge of 0 the defect can capture an electron from the conduction-band bottom, which frees 1.94 eV. The atoms then move, by 2.1 amu^½ Å in mass-weighted distance, and give 0.70 eV to phonons, so the emission peaks at 1.24 eV. Of that relaxation, 0.22 eV is the correction for the cell's size, mostly for the ions' polarisation beyond it. The motion and its forces are only those within the cell. By the forces that set off that motion, the phonons' mean energy is 54 meV, and so the Huang–Rhys factor is 13. That makes the band 0.46 eV wide at half its height in the cold, and 0.52 eV at 300 K. The two states' parabolas cross 0.55 eV up, which is the classical barrier to capture without light. Any error in HSE06's gap passes into these energies. Stiff modes rule the phonons' mean energy, so the Huang–Rhys factor is a lower bound. In our tests in GaN, this method's emission peaks were 0.15 to 0.9 eV too low.", "Another form of this crystal is 2 meV per atom lower, so this one may be unstable to a distortion that this supercell can't hold.", "With two or more holes, this defect may have a lower structure than the search found, since the atoms around it can then bond or move in more ways than were tried. So the values that this is likeliest to change aren't given, and the others are for the structures that were found."]}, "run_times": {"this_property": ["Our DFT code, r²SCAN single point (40 atoms, 3×3×3 k-mesh): 23 s on 16 vCPUs (AMD EPYC).", "Our DFT code, HSE06 single point with band energies (40 atoms, 3×3×3 k-mesh, bands at 1 k-point): 13 min on 32 vCPUs (Intel Xeon).", "Our DFT code, r²SCAN single point with band energies (40 atoms, 48 k-points, bands at 4 k-points): 51 s on 16 vCPUs (AMD EPYC).", "Our DFT code, r²SCAN DFPT Γ-point phonons, permittivity and Born charges with their ground state (40 atoms, 3×3×3 k-mesh, further k-points of its own for the field's response): 11 min on 16 vCPUs (AMD EPYC).", "pydefect, finite-size charge corrections, 20 runs: 2 to 6 s each on 4 vCPUs, summing to 59 s.", "Our DFT code, r²SCAN single point, 5 runs (80 atoms, 1 k-point): from 30 s to 2.0 min (both of those: charged cell) on 4 vCPUs (Intel Xeon), summing to 5.5 min.", "Our DFT code, r²SCAN single point with band energies (40 atoms, 48 k-points, bands at 12 k-points): 3.7 min on 4 vCPUs (Intel Xeon).", "Its runs, timed or not, include those on the perfect crystal, and any on an element, but not those behind its hull of competing phases."]}}